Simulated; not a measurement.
{"formula": "Fe3Co", "space_group": "Cmcm", "property": "surface energy and work function", "of": {"face": "(0 1 0)", "termination": "Fe3Co, with Fe3Co at 2.01 Å beneath it as cut"}, "method": {"name": "r²SCAN on a slab", "program": "dft", "known_error": "In our r²SCAN tests on four faces of Fe and Ni, work functions were 0.25 to 1.0 eV too low, and Fe's mean surface energy matched measurement; other magnets' are untested."}, "notes": ["The slab was started in the crystal's magnetic order, and no other was tried at the face.", "The surface stress is rough: in our test on one face of a metal, it went from 0.8 to 1.9 N/m with the mesh and the thickness.", "The moments are sizes, for each element's outermost atoms, however deep those lie. Each is within a sphere whose radius is about 0.4 of its atom's shortest bond, so a change in that bond at the face changes the value by that alone.", "The cut breaks 43.8 Fe–Fe (2.45 to 2.84 Å), 17.5 Fe–Co (2.46 Å) and 8.8 Co–Co (2.85 Å) bonds per nm², for the two new faces together.", "The slab is bare and stoichiometric. A learned potential (PET-OMat) chose its cut and starting positions, from which r²SCAN relaxed it. A reconstruction may have been missed, and no other thickness was tried.", "The remaining notes are on the crystal's structure and ground state.", "r²SCAN puts the magnetic metals Cr, Fe and Co too low in energy beside many of their compounds, so one that has been made can seem unstable, most of all where that element is among its competing phases.", "r²SCAN can give a metal moments that are too large, or that the real one lacks, and can choose the wrong order."], "structure": {"cell": {"a": 5.696, "b": 8.019, "c": 4.012}, "sites": [["Fe", "4c", 0, 0.1221, 0.25], ["Fe", "8g", 0.2477, 0.3746, 0.25], ["Co", "4c", 0, 0.6261, 0.25]], "relaxed_in": "r²SCAN", "starting_structure": "a calculated one from the Alexandria database", "slab": {"atoms": 24, "thickness_A": 12.0, "surface_cell": {"a": 4.01, "b": 5.7, "gamma": 90.0}}}, "values": {"surface_energy_J_per_m2": 2.64, "work_function_eV": 4.87, "tensile_surface_stress_averaged_over_directions_N_per_m": 2.1, "outer_atoms_move_out_from_slab_middle_A": {"Co": -0.1, "Fe": {"least": -0.02, "greatest": 0.09}}, "moment_within_spheres_of_topmost_atoms_μB": {"Fe": 3.01, "Co": 1.96}, "their_moment_within_spheres_in_the_crystal_μB": {"Fe": 2.81, "Co": 1.92}}, "ground_state": {"method": "r²SCAN", "program": "dft", "energy_above_hull_meV_per_atom": 6, "magnetic_order": "ferromagnetic"}, "run_times": {"this_property": ["The learned potential PET-OMat, first guess at the structure, which DFT may not use (8 atoms): 10 s on 4 vCPUs (Intel Xeon).", "The learned potential PET-OMat, screening and relaxations of candidate slabs, 3 runs (at most 96 atoms): from 19 s (1 face) to 95 s (12 faces) on 16 vCPUs, summing to 2.7 min.", "r²SCAN relaxation in a fixed cell, 4 runs (24 atoms, spin-polarised, cell with vacuum): from 41 s (64 k-points, 4 steps) to 80 s (72 k-points, 5 steps) on 16 vCPUs, summing to 3.9 min.", "r²SCAN single point, 7 runs (spin-polarised): from 24 s (8 atoms, 2,057 k-points) to 85 s (24 atoms, 154 k-points, cell with vacuum) on 16 vCPUs (AMD EPYC), summing to 6.2 min.", "Together these used 3.4 vCPU-hours.", "These runs were for 4 cuts of its faces together."]}}